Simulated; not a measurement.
{"formula": "BaMnF5", "space_group": "P2_12_12_1", "property": "shifts of the vibrations at Γ with pressure", "method": {"name": "harmonic modes at Γ, from force constants by displacements in r²SCAN+U, in cells with 2% less and more volume, with the shape and atoms relaxed, in the same magnetic order", "program": "The DFT code, with our own scripts for the modes and their slopes", "known_error": "We haven't tested a magnet's slopes against measurement, but in 14 insulators without moments, half of 62 measured slopes, all under 10 cm⁻¹ per GPa, were met within 0.4."}, "notes": ["A Grüneisen parameter is −d ln ν/d ln V, and a slope is that times the frequency over the bulk modulus, both at zero pressure and 0 K.", "Under 50 cm⁻¹ neither a Grüneisen parameter nor a slope counts as a value, since a small error in the forces can change them much.", "In our tests, two codes' Grüneisen parameters differed by up to 0.15 for lines above 170 cm⁻¹, and mostly by up to 0.4 for those from 90 to 150, and none under 90 was compared. For a line near 90 cm⁻¹ that pressure softens fast, they were −5.9 and −4.4.", "Polar modes are taken at their transverse frequencies.", "The remaining notes are on the crystal's structure and ground state.", "In our tests on five chlorides and bromides, the gap in r²SCAN with a U was up to 1.5 eV too narrow. We have tested no fluoride, whose gap may be several eV too narrow.", "r²SCAN+U can choose the wrong magnetic order, or give one to a crystal that really has none."], "caution": "The crystal's structure or ground state is in some doubt; see the notes after the results.", "values": {"highest_mode_slope_cm-1_per_GPa": 5.2, "highest_mode_gruneisen_parameter": 0.36, "least_gruneisen_parameter_of_modes_from_50_cm-1": -0.8, "modes": [{"frequency_cm-1": 33, "symmetry": "A", "allowed_in": "Raman", "gruneisen_parameter": null, "slope_cm-1_per_GPa": null, "kinetic_energy_and_motion": "Ba 42%, F 35%, Mn 23%"}, {"frequency_cm-1": 46, "symmetry": "A", "allowed_in": "Raman", "gruneisen_parameter": null, "slope_cm-1_per_GPa": null, "kinetic_energy_and_motion": "Ba 64%, F 25%"}, {"frequency_cm-1": 50, "symmetry": "B1", "allowed_in": "Raman and infrared", "gruneisen_parameter": null, "slope_cm-1_per_GPa": null, "kinetic_energy_and_motion": "Ba 79%, F 17%"}, {"frequency_cm-1": 60, "symmetry": "B2", "allowed_in": "Raman and infrared", "gruneisen_parameter": -0.8, "slope_cm-1_per_GPa": -1.1, "kinetic_energy_and_motion": "Ba 66%, F 28%"}, {"frequency_cm-1": 60, "symmetry": "B1", "allowed_in": "Raman and infrared", "gruneisen_parameter": 1.6, "slope_cm-1_per_GPa": 2.2, "kinetic_energy_and_motion": "Ba 41%, F 34%, Mn 25%"}, {"frequency_cm-1": 79, "symmetry": "A", "allowed_in": "Raman", "gruneisen_parameter": 3.3, "slope_cm-1_per_GPa": 5.9, "kinetic_energy_and_motion": "Ba 50%, F 46%"}, {"frequency_cm-1": 81, "symmetry": "B3", "allowed_in": "Raman and infrared", "gruneisen_parameter": 2.1, "slope_cm-1_per_GPa": 3.8, "kinetic_energy_and_motion": "Ba 63%, F 24%"}, {"frequency_cm-1": 88, "symmetry": "B3", "allowed_in": "Raman and infrared", "gruneisen_parameter": 2.9, "slope_cm-1_per_GPa": 5.8, "kinetic_energy_and_motion": "Ba 47%, F 39%"}, {"frequency_cm-1": 92, "symmetry": "B2", "allowed_in": "Raman and infrared", "gruneisen_parameter": 1.3, "slope_cm-1_per_GPa": 2.7, "kinetic_energy_and_motion": "Ba 86%"}, {"frequency_cm-1": 92, "symmetry": "A", "allowed_in": "Raman", "gruneisen_parameter": 5.7, "slope_cm-1_per_GPa": 11.9, "kinetic_energy_and_motion": "F 67%, Ba 26%"}, {"frequency_cm-1": 99, "symmetry": "B3", "allowed_in": "Raman and infrared", "gruneisen_parameter": 2.7, "slope_cm-1_per_GPa": 6.0, "kinetic_energy_and_motion": "Ba 63%, F 31%"}, {"frequency_cm-1": 103, "symmetry": "A", "allowed_in": "Raman", "gruneisen_parameter": 1.9, "slope_cm-1_per_GPa": 4.6, "kinetic_energy_and_motion": "Ba 53%, F 31%, Mn 16%"}, {"frequency_cm-1": 106, "symmetry": "B2", "allowed_in": "Raman and infrared", "gruneisen_parameter": 3.2, "slope_cm-1_per_GPa": 7.6, "kinetic_energy_and_motion": "Ba 47%, F 39%"}, {"frequency_cm-1": 107, "symmetry": "B1", "allowed_in": "Raman and infrared", "gruneisen_parameter": 3.0, "slope_cm-1_per_GPa": 7.2, "kinetic_energy_and_motion": "F 47%, Ba 45%"}, {"frequency_cm-1": 107, "symmetry": "B3", "allowed_in": "Raman and infrared", "gruneisen_parameter": 3.2, "slope_cm-1_per_GPa": 7.9, "kinetic_energy_and_motion": "F 81%"}, {"frequency_cm-1": 109, "symmetry": "B2", "allowed_in": "Raman and infrared", "gruneisen_parameter": 3.3, "slope_cm-1_per_GPa": 8.2, "kinetic_energy_and_motion": "F 62%, Ba 30%"}, {"frequency_cm-1": 110, "symmetry": "A", "allowed_in": "Raman", "gruneisen_parameter": 3.4, "slope_cm-1_per_GPa": 8.5, "kinetic_energy_and_motion": "F 76%, Ba 23%"}, {"frequency_cm-1": 112, "symmetry": "B1", "allowed_in": "Raman and infrared", "gruneisen_parameter": 2.3, "slope_cm-1_per_GPa": 6.0, "kinetic_energy_and_motion": "F 62%, Ba 25%"}, {"frequency_cm-1": 118, "symmetry": "B3", "allowed_in": "Raman and infrared", "gruneisen_parameter": 3.1, "slope_cm-1_per_GPa": 8.3, "kinetic_energy_and_motion": "F 72%, Ba 19%"}, {"frequency_cm-1": 120, "symmetry": "B1", "allowed_in": "Raman and infrared", "gruneisen_parameter": 3.1, "slope_cm-1_per_GPa": 8.5, "kinetic_energy_and_motion": "F 66%, Ba 27%"}, {"frequency_cm-1": 122, "symmetry": "A", "allowed_in": "Raman", "gruneisen_parameter": 2.3, "slope_cm-1_per_GPa": 6.5, "kinetic_energy_and_motion": "F 53%, Ba 32%, Mn 15%"}, {"frequency_cm-1": 125, "symmetry": "B3", "allowed_in": "Raman and infrared", "gruneisen_parameter": 3.4, "slope_cm-1_per_GPa": 9.5, "kinetic_energy_and_motion": "F 71%, Ba 29%"}, {"frequency_cm-1": 125, "symmetry": "B2", "allowed_in": "Raman and infrared", "gruneisen_parameter": 1.4, "slope_cm-1_per_GPa": 3.8, "kinetic_energy_and_motion": "F 57%, Mn 34%"}, {"frequency_cm-1": 129, "symmetry": "B2", "allowed_in": "Raman and infrared", "gruneisen_parameter": 2.8, "slope_cm-1_per_GPa": 8.3, "kinetic_energy_and_motion": "F 95%"}, {"frequency_cm-1": 132, "symmetry": "B1", "allowed_in": "Raman and infrared", "gruneisen_parameter": 3.2, "slope_cm-1_per_GPa": 9.7, "kinetic_energy_and_motion": "F 80%, Ba 16%"}, {"frequency_cm-1": 148, "symmetry": "B1", "allowed_in": "Raman and infrared", "gruneisen_parameter": 1.2, "slope_cm-1_per_GPa": 4.1, "kinetic_energy_and_motion": "F 78%, Ba 16%"}, {"frequency_cm-1": 158, "symmetry": "B3", "allowed_in": "Raman and infrared", "gruneisen_parameter": 1.0, "slope_cm-1_per_GPa": 3.5, "kinetic_energy_and_motion": "F 82%, Mn 17%"}, {"frequency_cm-1": 160, "symmetry": "B2", "allowed_in": "Raman and infrared", "gruneisen_parameter": 1.7, "slope_cm-1_per_GPa": 6.0, "kinetic_energy_and_motion": "F 89%"}, {"frequency_cm-1": 163, "symmetry": "B3", "allowed_in": "Raman and infrared", "gruneisen_parameter": 1.4, "slope_cm-1_per_GPa": 5.0, "kinetic_energy_and_motion": "F 76%, Mn 15%"}, {"frequency_cm-1": 165, "symmetry": "A", "allowed_in": "Raman", "gruneisen_parameter": 1.4, "slope_cm-1_per_GPa": 5.1, "kinetic_energy_and_motion": "F 75%, Mn 20%"}, {"frequency_cm-1": 168, "symmetry": "B2", "allowed_in": "Raman and infrared", "gruneisen_parameter": 1.4, "slope_cm-1_per_GPa": 5.1, "kinetic_energy_and_motion": "F 74%, Mn 23%"}, {"frequency_cm-1": 174, "symmetry": "A", "allowed_in": "Raman", "gruneisen_parameter": 1.93, "slope_cm-1_per_GPa": 7.6, "kinetic_energy_and_motion": "F 92%"}, {"frequency_cm-1": 174, "symmetry": "B1", "allowed_in": "Raman and infrared", "gruneisen_parameter": 1.72, "slope_cm-1_per_GPa": 6.8, "kinetic_energy_and_motion": "F 86%"}, {"frequency_cm-1": 199, "symmetry": "B1", "allowed_in": "Raman and infrared", "gruneisen_parameter": 1.61, "slope_cm-1_per_GPa": 7.2, "kinetic_energy_and_motion": "F 98%"}, {"frequency_cm-1": 206, "symmetry": "B2", "allowed_in": "Raman and infrared", "gruneisen_parameter": 1.57, "slope_cm-1_per_GPa": 7.4, "kinetic_energy_and_motion": "F 99%"}, {"frequency_cm-1": 213, "symmetry": "B3", "allowed_in": "Raman and infrared", "gruneisen_parameter": 1.0, "slope_cm-1_per_GPa": 4.8, "kinetic_energy_and_motion": "F 92%"}, {"frequency_cm-1": 214, "symmetry": "A", "allowed_in": "Raman", "gruneisen_parameter": 1.56, "slope_cm-1_per_GPa": 7.6, "kinetic_energy_and_motion": "F 88%"}, {"frequency_cm-1": 217, "symmetry": "A", "allowed_in": "Raman", "gruneisen_parameter": 0.64, "slope_cm-1_per_GPa": 3.2, "kinetic_energy_and_motion": "F 95%"}, {"frequency_cm-1": 222, "symmetry": "B3", "allowed_in": "Raman and infrared", "gruneisen_parameter": 1.96, "slope_cm-1_per_GPa": 9.8, "kinetic_energy_and_motion": "F 84%"}, {"frequency_cm-1": 228, "symmetry": "B2", "allowed_in": "Raman and infrared", "gruneisen_parameter": 0.62, "slope_cm-1_per_GPa": 3.2, "kinetic_energy_and_motion": "F 97%"}, {"frequency_cm-1": 230, "symmetry": "A", "allowed_in": "Raman", "gruneisen_parameter": 0.97, "slope_cm-1_per_GPa": 5.0, "kinetic_energy_and_motion": "F 90%"}, {"frequency_cm-1": 236, "symmetry": "B1", "allowed_in": "Raman and infrared", "gruneisen_parameter": 1.02, "slope_cm-1_per_GPa": 5.5, "kinetic_energy_and_motion": "F 95%"}, {"frequency_cm-1": 244, "symmetry": "B3", "allowed_in": "Raman and infrared", "gruneisen_parameter": 0.43, "slope_cm-1_per_GPa": 2.4, "kinetic_energy_and_motion": "F 70%, Mn 28%"}, {"frequency_cm-1": 246, "symmetry": "B2", "allowed_in": "Raman and infrared", "gruneisen_parameter": 1.07, "slope_cm-1_per_GPa": 6.0, "kinetic_energy_and_motion": "F 99%"}, {"frequency_cm-1": 255, "symmetry": "A", "allowed_in": "Raman", "gruneisen_parameter": 0.42, "slope_cm-1_per_GPa": 2.4, "kinetic_energy_and_motion": "F 84%, Mn 16%"}, {"frequency_cm-1": 257, "symmetry": "B1", "allowed_in": "Raman and infrared", "gruneisen_parameter": 0.88, "slope_cm-1_per_GPa": 5.1, "kinetic_energy_and_motion": "F 92%"}, {"frequency_cm-1": 261, "symmetry": "B1", "allowed_in": "Raman and infrared", "gruneisen_parameter": 0.12, "slope_cm-1_per_GPa": 0.7, "kinetic_energy_and_motion": "F 64%, Mn 35%"}, {"frequency_cm-1": 262, "symmetry": "B2", "allowed_in": "Raman and infrared", "gruneisen_parameter": 0.25, "slope_cm-1_per_GPa": 1.5, "kinetic_energy_and_motion": "F 74%, Mn 24%"}, {"frequency_cm-1": 264, "symmetry": "B3", "allowed_in": "Raman and infrared", "gruneisen_parameter": 0.45, "slope_cm-1_per_GPa": 2.7, "kinetic_energy_and_motion": "F 95%"}, {"frequency_cm-1": 275, "symmetry": "A", "allowed_in": "Raman", "gruneisen_parameter": 0.31, "slope_cm-1_per_GPa": 2.0, "kinetic_energy_and_motion": "F 80%, Mn 19%"}, {"frequency_cm-1": 283, "symmetry": "B3", "allowed_in": "Raman and infrared", "gruneisen_parameter": 0.33, "slope_cm-1_per_GPa": 2.1, "kinetic_energy_and_motion": "F 81%, Mn 17%"}, {"frequency_cm-1": 284, "symmetry": "B1", "allowed_in": "Raman and infrared", "gruneisen_parameter": 0.35, "slope_cm-1_per_GPa": 2.3, "kinetic_energy_and_motion": "F 71%, Mn 29%"}, {"frequency_cm-1": 290, "symmetry": "B2", "allowed_in": "Raman and infrared", "gruneisen_parameter": 0.47, "slope_cm-1_per_GPa": 3.1, "kinetic_energy_and_motion": "F 78%, Mn 21%"}, {"frequency_cm-1": 302, "symmetry": "A", "allowed_in": "Raman", "gruneisen_parameter": 0.61, "slope_cm-1_per_GPa": 4.2, "kinetic_energy_and_motion": "F 94%"}, {"frequency_cm-1": 306, "symmetry": "B2", "allowed_in": "Raman and infrared", "gruneisen_parameter": 0.72, "slope_cm-1_per_GPa": 5.0, "kinetic_energy_and_motion": "F 84%, Mn 16%"}, {"frequency_cm-1": 306, "symmetry": "B3", "allowed_in": "Raman and infrared", "gruneisen_parameter": 0.56, "slope_cm-1_per_GPa": 3.9, "kinetic_energy_and_motion": "F 92%"}, {"frequency_cm-1": 310, "symmetry": "B1", "allowed_in": "Raman and infrared", "gruneisen_parameter": 0.47, "slope_cm-1_per_GPa": 3.3, "kinetic_energy_and_motion": "F 82%, Mn 17%"}, {"frequency_cm-1": 318, "symmetry": "A", "allowed_in": "Raman", "gruneisen_parameter": 0.38, "slope_cm-1_per_GPa": 2.8, "kinetic_energy_and_motion": "F 75%, Mn 25%"}, {"frequency_cm-1": 325, "symmetry": "B1", "allowed_in": "Raman and infrared", "gruneisen_parameter": 0.57, "slope_cm-1_per_GPa": 4.2, "kinetic_energy_and_motion": "F 93%"}, {"frequency_cm-1": 329, "symmetry": "B3", "allowed_in": "Raman and infrared", "gruneisen_parameter": 0.27, "slope_cm-1_per_GPa": 2.0, "kinetic_energy_and_motion": "F 84%"}, {"frequency_cm-1": 333, "symmetry": "B2", "allowed_in": "Raman and infrared", "gruneisen_parameter": 0.52, "slope_cm-1_per_GPa": 3.9, "kinetic_energy_and_motion": "F 91%"}, {"frequency_cm-1": 357, "symmetry": "A", "allowed_in": "Raman", "gruneisen_parameter": 0.67, "slope_cm-1_per_GPa": 5.4, "kinetic_energy_and_motion": "F 79%, Mn 21%; stretches Mn–F"}, {"frequency_cm-1": 359, "symmetry": "B2", "allowed_in": "Raman and infrared", "gruneisen_parameter": 0.59, "slope_cm-1_per_GPa": 4.8, "kinetic_energy_and_motion": "F 80%, Mn 20%; stretches Mn–F"}, {"frequency_cm-1": 370, "symmetry": "B1", "allowed_in": "Raman and infrared", "gruneisen_parameter": 0.65, "slope_cm-1_per_GPa": 5.5, "kinetic_energy_and_motion": "F 86%; stretches Mn–F"}, {"frequency_cm-1": 379, "symmetry": "B3", "allowed_in": "Raman and infrared", "gruneisen_parameter": 0.55, "slope_cm-1_per_GPa": 4.8, "kinetic_energy_and_motion": "F 79%, Mn 20%; stretches Mn–F"}, {"frequency_cm-1": 382, "symmetry": "B2", "allowed_in": "Raman and infrared", "gruneisen_parameter": 0.04, "slope_cm-1_per_GPa": 0.3, "kinetic_energy_and_motion": "F 95%; stretches Mn–F"}, {"frequency_cm-1": 383, "symmetry": "A", "allowed_in": "Raman", "gruneisen_parameter": 0.45, "slope_cm-1_per_GPa": 3.9, "kinetic_energy_and_motion": "F 99%; stretches Mn–F"}, {"frequency_cm-1": 392, "symmetry": "B1", "allowed_in": "Raman and infrared", "gruneisen_parameter": 0.06, "slope_cm-1_per_GPa": 0.5, "kinetic_energy_and_motion": "F 99%; stretches Mn–F"}, {"frequency_cm-1": 394, "symmetry": "B3", "allowed_in": "Raman and infrared", "gruneisen_parameter": 0.63, "slope_cm-1_per_GPa": 5.7, "kinetic_energy_and_motion": "F 99%; stretches Mn–F"}, {"frequency_cm-1": 511, "symmetry": "A", "allowed_in": "Raman", "gruneisen_parameter": 0.23, "slope_cm-1_per_GPa": 2.6, "kinetic_energy_and_motion": "F 90%; stretches Mn–F"}, {"frequency_cm-1": 512, "symmetry": "B3", "allowed_in": "Raman and infrared", "gruneisen_parameter": 0.2, "slope_cm-1_per_GPa": 2.3, "kinetic_energy_and_motion": "F 93%; stretches Mn–F"}, {"frequency_cm-1": 530, "symmetry": "B1", "allowed_in": "Raman and infrared", "gruneisen_parameter": 0.27, "slope_cm-1_per_GPa": 3.2, "kinetic_energy_and_motion": "F 92%; stretches Mn–F"}, {"frequency_cm-1": 542, "symmetry": "B2", "allowed_in": "Raman and infrared", "gruneisen_parameter": 0.32, "slope_cm-1_per_GPa": 4.0, "kinetic_energy_and_motion": "F 99%; stretches Mn–F"}, {"frequency_cm-1": 566, "symmetry": "B2", "allowed_in": "Raman and infrared", "gruneisen_parameter": 0.26, "slope_cm-1_per_GPa": 3.4, "kinetic_energy_and_motion": "F 59%, Mn 41%; stretches Mn–F"}, {"frequency_cm-1": 571, "symmetry": "B1", "allowed_in": "Raman and infrared", "gruneisen_parameter": 0.35, "slope_cm-1_per_GPa": 4.6, "kinetic_energy_and_motion": "F 61%, Mn 39%; stretches Mn–F"}, {"frequency_cm-1": 578, "symmetry": "A", "allowed_in": "Raman", "gruneisen_parameter": 0.34, "slope_cm-1_per_GPa": 4.4, "kinetic_energy_and_motion": "F 68%, Mn 32%; stretches Mn–F"}, {"frequency_cm-1": 580, "symmetry": "B3", "allowed_in": "Raman and infrared", "gruneisen_parameter": 0.34, "slope_cm-1_per_GPa": 4.5, "kinetic_energy_and_motion": "F 66%, Mn 34%; stretches Mn–F"}, {"frequency_cm-1": 590, "symmetry": "B1", "allowed_in": "Raman and infrared", "gruneisen_parameter": 0.32, "slope_cm-1_per_GPa": 4.2, "kinetic_energy_and_motion": "F 64%, Mn 36%; stretches Mn–F"}, {"frequency_cm-1": 599, "symmetry": "A", "allowed_in": "Raman", "gruneisen_parameter": 0.28, "slope_cm-1_per_GPa": 3.9, "kinetic_energy_and_motion": "F 58%, Mn 42%; stretches Mn–F"}, {"frequency_cm-1": 600, "symmetry": "B3", "allowed_in": "Raman and infrared", "gruneisen_parameter": 0.26, "slope_cm-1_per_GPa": 3.6, "kinetic_energy_and_motion": "F 57%, Mn 43%; stretches Mn–F"}, {"frequency_cm-1": 642, "symmetry": "B2", "allowed_in": "Raman and infrared", "gruneisen_parameter": 0.36, "slope_cm-1_per_GPa": 5.2, "kinetic_energy_and_motion": "F 59%, Mn 41%; stretches Mn–F"}], "bulk_modulus_GPa": 44, "percent_change_of_axes_for_1_percent_of_volume": {"a": 0.67, "b": 0.17, "c": 0.16}}, "structure": {"cell": {"a": 4.836, "b": 5.82, "c": 14.148}, "sites": [["Ba", "4a", 0.2362, 0.1301, 0.1617], ["Mn", "4a", 0.1568, 0.114, 0.4159], ["F", "4a", -0.0012, 0.8857, 0.4874], ["F", "4a", 0.0533, 0.8755, 0.003], ["F", "4a", 0.1463, 0.615, 0.1651], ["F", "4a", 0.1942, 0.1293, 0.8226], ["F", "4a", 0.2047, 0.6465, 0.8416]], "relaxed_in": "r²SCAN+U (U = 1.7 eV on Mn)", "starting_structure": "a measured one from the Crystallography Open Database"}, "ground_state": {"method": "r²SCAN+U", "program": "dft", "energy_above_hull_meV_per_atom": 0, "magnetic_order": "ferromagnetic", "kind_of_order_is_decided_in_this_method": false}, "notes_on_the_results": {"notes": ["A separate calculation of its harmonic spectrum, by frozen waves, found no imaginary mode at its own wavevectors.", "The remaining notes are on the crystal's structure and ground state.", "The magnetic order is undecided, since the lowest states are too close to rank with confidence.", "The gap depends on the order: in r²SCAN+U and on the same k-points, another state, with opposed spins and no net moment, has a gap that is 0.11 eV wider."]}, "run_times": {"this_property": ["r²SCAN+U relaxation in a fixed cell, 8 runs (28 atoms, 100 k-points, spin-polarised): from 66 s (2 steps) to 3.1 min (5 steps) on 16 vCPUs, summing to 15 min.", "r²SCAN+U finite-difference Γ-point phonons with their ground state, 3 runs (28 atoms, 40 k-points, spin-polarised): 18 to 19 min each on 16 vCPUs (Intel Xeon), summing to 54 min.", "Together these used 19 vCPU-hours."]}}